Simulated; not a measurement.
{"formula": "Ca5Mn4O9", "space_group": "Cm", "property": "magnetic ground state among collinear orders", "method": {"name": "r²SCAN+U (U = 1.7 eV on Mn)", "program": "dft", "known_error": "On oxides and halides with a U in our tests, it told rightly whether a magnet has a net moment or is an antiferromagnet in 158 of 184, missed measured ordered moments by 0.3 μB on average, and gave an order to 10 of 11 that really have none. Its competing phases and elements may have used any of our builds. Put on one zero, their energies agreed within 0.13 meV per atom in nine of ten, but about one magnetic run in fifty ended in another state."}, "notes": ["The moments are spins alone, and a site's is that within a sphere whose radius is about 0.4 of its atom's shortest bond.", "A label such as Mn1 counts that element's sites, in the structure's order.", "In our tests on oxides of divalent Mn or Ni, the gap in r²SCAN with a U was mostly too narrow, by up to 1.8 eV."], "caution": "Some of these results are doubtful; see the notes after them.", "values": {"magnetic_order": "antiferromagnetic", "kind_of_order_is_decided_in_this_method": true, "net_moment_μB_per_formula_unit": 0.0, "site_moments_μB": {"Mn1": [4.26, -4.26], "Mn2": [4.29, -4.29], "Mn3": [4.28, -4.28], "Mn4": [4.31, -4.31], "O1": [0.04, -0.04], "O3": [0.03, -0.03], "O6": [0.03, -0.03], "O8": [0.03, -0.03]}, "list_of_orders": [{"order": "the ground state's order (spins opposed in half of the Mn1–Mn4 pairs at 3.22 Å, none of the Mn3–Mn4 pairs at 3.24 Å, all at 4.62 Å, all of the Mn2–Mn4 pairs at 4.65 Å, none of the Mn1–Mn2 pairs at 5.66 Å, half of the Mn1–Mn4 pairs at 5.66 Å and all at 5.71 Å)", "energy_meV_per_magnetic_atom": -15.9}, {"order": "spins opposed in half of the Mn1–Mn4 pairs at 3.22 Å, none of the Mn3–Mn4 pairs at 3.24 Å, all at 4.62 Å, all of the Mn2–Mn4 pairs at 4.65 Å, none of the Mn1–Mn2 pairs at 5.66 Å, half of the Mn1–Mn4 pairs at 5.66 Å and none at 5.71 Å", "energy_meV_per_magnetic_atom": -15.9}, {"order": "spins opposed in half of the Mn1–Mn4 pairs at 3.22 Å, none of the Mn3–Mn4 pairs at 3.24 Å, all at 4.62 Å, all of the Mn2–Mn4 pairs at 4.65 Å, all of the Mn1–Mn2 pairs at 5.66 Å, half of the Mn1–Mn4 pairs at 5.66 Å and none at 5.71 Å", "energy_meV_per_magnetic_atom": -15.8}, {"order": "parallel spins", "energy_meV_per_magnetic_atom": 0}]}, "structure": {"cell": {"a": 16.954, "b": 3.287, "c": 9.811, "beta": 124.94}, "sites": [["Ca", "2a", 0, 0, 0], ["Ca", "2a", 0.0028, 0, 0.6568], ["Ca", "2a", 0.3289, 0, 0.6568], ["Ca", "2a", 0.3364, 0, 0.3233], ["Ca", "2a", 0.6697, 0, 0.9921], ["Mn", "2a", 0.0048, 0, 0.3268], ["Mn", "2a", 0.3333, 0, 0.9914], ["Mn", "2a", 0.6666, 0, 0.6567], ["Mn", "2a", 0.667, 0, 0.3265], ["O", "2a", 0.1632, 0, 0.4864], ["O", "2a", 0.1682, 0, 0.1658], ["O", "2a", 0.1711, 0, 0.8216], ["O", "2a", 0.5008, 0, 0.8263], ["O", "2a", 0.5027, 0, 0.17], ["O", "2a", 0.5064, 0, 0.4909], ["O", "2a", 0.829, 0, 0.8292], ["O", "2a", 0.8309, 0, 0.4881], ["O", "2a", 0.8383, 0, 0.1536]], "relaxed_in": "r²SCAN+U (U = 1.7 eV on Mn)", "starting_structure": "a calculated one from the Materials Project"}, "ground_state": {"method": "r²SCAN+U", "program": "dft", "energy_above_hull_meV_per_atom": 24}, "notes_on_the_results": {"notes": ["By their coarse meshes of k-points, the list's energies can be several meV off.", "Spins are opposed in half of the Mn1–Mn4 pairs at 3.20 Å and in none of the Mn3–Mn4 pairs at 3.24 Å. The pairs that O bridges at over 140° are Mn–O–Mn at 4.62 Å (177°) and 4.64 Å (176°), all opposed.", "This is the lowest state found from 35 collinear starts. The list's distances and energies, per Mn, are from rougher runs with fewer k-points, on the structure relaxed from parallel spins. With the two compared states relaxed and with the full k-points, this state lies 16.8 meV per Mn below parallel spins. The list leaves out further states, from −15.7 up.", "In its magnetic order, a distortion shifts atoms by up to 0.02 Å, which is averaged out in the structure that is given."]}}